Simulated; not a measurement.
{"formula": "CdSe", "space_group": "F-43m", "property": "point defect", "of": {"defect": "Se vacancy"}, "method": {"name": "HSE06 supercell at one k-point, with the atoms held where r²SCAN+rVV10 left them after a search in PBEsol, and corrected for its size", "program": "VASP 6.6.1, with our DFT code for the band gap and the permittivities, and pydefect 0.10.1 for the correction", "known_error": "Seven anion vacancies' levels were 0.5 eV from measured ones on average."}, "notes": ["Charges from +2 to −2 were calculated, in a supercell of 54 atoms whose images lie 12.9 Å apart. There, at one mean-value k-point, away from Γ, VASP relaxed 13 defect structures with PBEsol, and then, with r²SCAN+rVV10, the best at each charge that the defect held. A relaxation stops, often at its first step in the second functional, once it is predicted to gain under 4 meV more in the first or 8 meV in the second, and that gain is counted. One that runs out of steps may have up to 50 meV left. The size correction (after Kumagai and Oba) uses a static permittivity of 9.9."], "caution": "The crystal's structure or ground state is in some doubt; see the notes after the results.", "structure": {"cell": {"a": 6.101}, "sites": [["Cd", "4a", 0, 0, 0], ["Se", "4c", 0.25, 0.25, 0.25]], "relaxed_in": "r²SCAN+rVV10", "starting_structure": "a calculated one from the Materials Project"}, "values": {"host_band_gap_eV": 1.52, "stable_charges": [2, 0], "transition_levels": [{"charges": "+2/0", "above_valence_band_eV": 1.29, "below_conduction_band_eV": 0.24}]}, "ground_state": {"method": "r²SCAN+rVV10", "program": "our DFT code", "energy_above_hull_meV_per_atom": 0, "magnetic_order": "none"}, "notes_on_the_results": {"notes": ["VASP then ran HSE06 on four of the defect's structures and on the perfect cell, with the atoms held. Those are the states that were stable in r²SCAN or might become so, and the hybrid hasn't tested any other charge. The valence-band top is the perfect cell's highest level, moved by r²SCAN's step from its k-point to the true top, and the gap of 1.5 eV is HSE06's by our DFT code.", "As the Fermi level rises through the gap, the defect's charge goes from +2 to 0. (+2/0) lies 1.29 eV above the valence-band top and 0.24 eV below the conduction-band bottom. It takes more than one electron at once (negative U), and there the charge +1 lies 0.18 eV higher by a hydrogen-like estimate. No negative state was found to be stable in the gap.", "Counting from the valence-band top, the study from r²SCAN+rVV10's energies, in the same gap, has (+2/0) at 1.03 eV.", "At a charge of +2, its 4 nearest Cd (at first 2.64 Å away) move about 0.6 Å outwards. At a charge of 0, its 4 nearest Cd (at first 2.64 Å away) move by up to 0.2 Å outwards and 0.8 Å inwards.", "The remaining notes are on the crystal's structure and ground state.", "At its size, the gap in r²SCAN+rVV10 is typically 20 to 40% too narrow, by our tests, and can be under half the real one."]}, "run_times": {"this_property": ["Our DFT code, r²SCAN single point, 2 runs (2 atoms): 3 s (6×6×6 k-mesh) and 4 s (9×9×9 k-mesh) on 4 vCPUs (Intel Xeon).", "Our DFT code, r²SCAN single point with band energies, 3 runs (2 atoms): from 3 s (6×6×6 k-mesh, bands at 2 k-points) to 4 s (7×7×7 k-mesh, bands at 4 k-points) on 4 vCPUs, summing to 11 s.", "Our DFT code, HSE06 single point with band energies (2 atoms, 7×7×7 k-mesh, bands at 1 k-point): 12 s on 16 vCPUs (AMD EPYC).", "Our DFT code, r²SCAN DFPT Γ-point phonons, permittivity and Born charges with their ground state (2 atoms, 7×7×7 k-mesh, 10×10×10 k-mesh for the density and further k-points of its own for the field's response): 19 s on 4 vCPUs (AMD EPYC).", "pydefect, finite-size charge corrections, 17 runs: 1 to 4 s each on 4 vCPUs, summing to 38 s.", "Its runs, timed or not, include those on the perfect crystal, and the semilocal search for the defect's structures."]}}